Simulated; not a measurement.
{"formula": "CuMg2InS4", "space_group": "I-42m", "property": "dielectric response", "method": {"name": "r²SCAN perturbation theory, at 0 K", "program": "dft"}, "notes": ["Our six compounds of Cu had electronic permittivities 15 to 38% too high.", "The indices and the reflectance, at normal incidence, hold well below the gap and above the vibrations, and the polarisability is by Clausius and Mossotti's relation. A single permittivity is a mean over directions, and the single index and the reflectance follow from the mean electronic permittivity. The principal indices are listed lowest first, and the birefringence is their spread.", "Tensors have x along a and y in the plane of a and b, and a Born tensor is that of the atom at its site's listed position, with a row for each direction of the field.", "The listed frequencies are harmonic, at Γ and transverse, with each degenerate set given once. Stability away from Γ wasn't calculated.", "The static permittivity is for a cell that keeps its shape, so it leaves out any part from a piezoelectric strain.", "The remaining notes are on the crystal's structure and ground state.", "r²SCAN puts Cu's and Ag's filled d levels too high, so such a compound's gap is typically 0.6 to 1.1 eV too narrow, and can close."], "caution": "Some of these results are doubtful; see the notes after them.", "structure": {"cell": {"a": 5.609, "c": 11.159}, "sites": [["Cu", "2a", 0, 0, 0], ["Mg", "4d", 0, 0.5, 0.25], ["In", "2b", 0, 0, 0.5], ["S", "8i", 0.2385, 0.2385, 0.1223]], "relaxed_in": "r²SCAN", "starting_structure": "a calculated one, made by putting other elements into a structure from the Materials Project or the Crystallography Open Database and relaxing it with the learned potential PET-OMat"}, "values": {"static_permittivity": 7.94, "electronic_permittivity": 5.42, "ionic_permittivity": 2.51, "refractive_index": 2.33, "principal_refractive_indices": [2.257, 2.365, 2.365], "birefringence": 0.108, "reflectance_below_the_gap": 0.159, "electronic_polarisability_Å3_per_formula_unit": 25.0, "static_permittivity_tensor": [[7.91, 0, 0], [0, 7.91, 0], [0, 0, 7.98]], "electronic_permittivity_tensor": [[5.59, 0, 0], [0, 5.59, 0], [0, 0, 5.09]], "born_charges_e": [{"site": "Cu", "mean": 0.75, "tensor": [[0.78, 0, 0], [0, 0.78, 0], [0, 0, 0.68]]}, {"site": "Mg", "mean": 1.94, "tensor": [[1.8, -0.19, 0], [0.19, 1.8, 0], [0, 0, 2.22]]}, {"site": "In", "mean": 2.75, "tensor": [[2.92, 0, 0], [0, 2.92, 0], [0, 0, 2.42]]}, {"site": "S", "mean": -1.84, "tensor": [[-1.83, -0.07, 0.38], [-0.07, -1.83, 0.38], [0.18, 0.18, -1.88]]}], "infrared_active_frequencies_cm-1": [81, 90, 111, 186, 209, 289, 311, 337, 339, 347], "permittivity_that_each_adds": [0.07, 0.01, 0.02, 0.22, 0.08, 0.8, 0.02, 0.0, 0.66, 0.63], "other_optical_frequencies_cm-1": [148, 275, 275, 311, 355], "highest_polar_longitudinal_frequency_cm-1": 402}, "ground_state": {"method": "r²SCAN", "program": "dft", "energy_above_hull_meV_per_atom": 28, "magnetic_order": "none"}, "notes_on_the_results": {"notes": ["The k-mesh may be coarse for the vibrations. It wasn't refined further, since a small error in their forces would change the static permittivity by under 4%.", "Of the 2.51 that the ions add to the mean permittivity, 0.80 comes from the vibration at 289 cm⁻¹ (kinetic energy 70% S, 19% In and 11% Mg), 0.66 from that at 339 cm⁻¹ (71% Mg and 29% S) and 0.63 from that at 347 cm⁻¹ (53% Mg and 47% S). The lowest vibration that adds 0.1 or more is at 186 cm⁻¹ (43% S, 24% Cu, 22% In and 11% Mg), and adds 0.22. The polar vibrations' mean frequency, weighted by what each adds and taken over inverse squares, is 288 cm⁻¹. That leaves out those under 186 cm⁻¹, which together add only 0.10.", "The lowest optical vibration's kinetic energy is 58% Cu and 33% In, and the highest one's 57% S and 43% Mg."], "on_the_method": {"known_error": "In our tests against measurements, in r²SCAN, electronic permittivities over 5, in transition metals' compounds, were typically 16% too high (12 crystals), and static ones under 20 in those compounds were 13% off (10, mostly measured at room temperature)."}}, "run_times": {"this_property": ["r²SCAN DFPT Γ-point phonons, permittivity and Born charges with their ground state (8 atoms, 5×5×5 k-mesh, 5×5×5 k-mesh for the density and further k-points of its own for the field's response): 29 s on 16 vCPUs (AMD EPYC)."]}}